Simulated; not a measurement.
{"formula": "PbS", "space_group": "Fm-3m", "property": "the electronic and static permittivities, Born charges and optical vibrations at Γ", "method": {"name": "the dielectric response, starting from the crystal as relaxed in HSE06", "program": "our DFT code", "run_in": "HSE06", "as_run": ["Our DFT code calculated the response to a field and the vibrations at Γ by perturbation theory in HSE06, for the relaxed crystal."], "by_quantity": ["birefringence: HSE06, of the electrons alone, at long wavelengths; in size", "refractive index: HSE06, of the electrons alone, at long wavelengths"], "in_general": "Perturbation theory gives the electronic permittivity and, except in most magnets, the Born charges. Where it can't take the ground state's functional, another stands in. Harmonic vibrations give the ions' part. Against measurements, r²SCAN's electronic permittivity was typically 5% off (HSE06's 2%), at worst 31% high or 66% low, and the top frequency 3%. Across 120 crystals, r²SCAN's static permittivity was typically 4% off below 20, and 21% above. Our DFT code gives the electrons' response and force constants. A repeat uses VASP. Our own scripts take slopes where runs give only forces or Berry phases, impose symmetry and sum rules, find the modes, and apply Gonze and Lee's formulas."}, "notes": ["Our DFT code calculated the response to a field and the vibrations at Γ by perturbation theory in HSE06, for the relaxed crystal."], "caution": "Some of these results are doubtful; see the notes after them.", "values": {"electronic_permittivity": 13.07, "static_permittivity": null, "refractive_index": 3.615, "birefringence": 0, "lowest_optical_vibration_at_Γ_in_cm⁻¹": 38, "highest_vibration_at_Γ_without_the_longitudinal_shift_in_cm⁻¹": 38, "highest_vibration_at_Γ_with_the_longitudinal_shift_in_cm⁻¹": 227}, "structure": {"cell": {"a": 5.964}, "sites": [["Pb", "4a", 0, 0, 0], ["S", "4b", 0.5, 0.5, 0.5]], "relaxed_in": "HSE06", "starting_structure": "a measured one from the Crystallography Open Database"}, "notes_on_the_results": {"notes": ["Electronic permittivity ε∞, with the ions held: 13.07. Well below the gap and above the vibrations, the mean gives a refractive index of 3.615.", "Born charges in e, as means over directions: Pb +4.43, S −4.43.", "The static permittivity is too unsure to count as a result. It rests on a polar vibration so soft, at 38 cm⁻¹, that a small error in the forces would change it by more than a fifth. As calculated, the static permittivity would be 470.", "Optical vibrations at Γ, without the longitudinal shift, in cm⁻¹: 38* (×3). Those marked * are infrared-active. With the field that a long polar wave brings, the highest frequency in any direction is 227 cm⁻¹."], "on_the_method": {"caveats": ["The static permittivity is too unsure to count as a result. It rests on a polar vibration so soft, at 38 cm⁻¹, that a small error in the forces would change it by more than a fifth."]}}, "run_times": {"this_calculation": ["Our DFT code, HSE06 DFPT Γ-point phonons with their ground state (2 atoms, 9×9×9 k-mesh): 64 s on 32 vCPUs (Intel Xeon).", "Our DFT code, HSE06 single point (2 atoms, 5×5×5 k-mesh): 11 s on 16 vCPUs (Intel Xeon).", "Our DFT code, HSE06 DFPT permittivity and Born charges with their ground state (2 atoms, 5×5×5 k-mesh, 8×8×8 k-mesh for the field's response in a reduced basis, 3×3×3 k-mesh for the exact exchange in that response): 29 s on 16 vCPUs (Intel Xeon).", "Together these used 45 vCPU-minutes."]}}